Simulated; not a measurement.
{"formula": "Rb2CaSe2", "space_group": "Ibam", "property": "relaxed structure and formation energy", "method": {"name": "r²SCAN+rVV10", "program": "dft"}, "notes": ["A learned potential took the relaxation's first steps, and DFT finished it. No distortion of lower symmetry was looked for, except any that an order of spins or orbitals brings, so the crystal may be unstable against one.", "The hull is built from a list of measured and predicted phases of these elements, in the same method. Most of those were relaxed by a learned potential and then loosely by DFT, which in a few left the potential's cell as it was.", "The formation energy is relative to bcc Rb, fcc Ca and trigonal Se.", "Our list of phases has no other structure of this formula, so none was compared.", "The gap in r²SCAN+rVV10 is typically 20 to 30% too narrow, by our tests."], "structure": {"cell": {"a": 7.784, "b": 13.549, "c": 7.149}, "sites": [["Rb", "8j", 0.1417, 0.352, 0], ["Ca", "4a", 0, 0, 0.25], ["Se", "8j", 0.21, 0.1059, 0]], "relaxed_in": "r²SCAN+rVV10", "before_relaxation": {"source": "a calculated one from the Alexandria database", "space_group": "Ibam", "cell": {"a": 7.985, "b": 13.604, "c": 7.301}, "sites": [["Rb", "8j", 0.1367, 0.3521, 0], ["Ca", "4a", 0, 0, 0.25], ["Se", "8j", 0.2084, 0.104, 0]]}}, "values": {"formation_energy_eV_per_atom": -1.619, "energy_above_hull_meV_per_atom": 77, "cohesive_energy_eV_per_atom": 3.47, "band_gap_eV": 2.67, "gap_is_direct": false, "least_direct_gap_eV": 3.02, "density_g_per_cm3": 3.25, "volume_Å3_per_atom": 37.7, "magnetic_order": "none", "dimensions_of_bonding": 3, "is_polar": false, "nearest_neighbours_Å": {"Ca–Se": 2.82, "Rb–Se": 3.38}, "neighbours": {"Rb": "5 Se at 3.38 to 3.80 Å [RbSe₅ square pyramid; 1 more Se at 4.46 Å]", "Ca": "4 Se at 2.82 Å [CaSe₄ tetrahedron, angles 101 to 119°]", "Se": "2 Ca at 2.82 Å (79° apart) and 5 Rb at 3.38 to 3.80 Å"}, "shortest_distances_of_other_pairs_Å": {"Ca–Ca": 3.57, "Rb–Ca": 3.87}, "lowest_mixture_of_other_formulas": [{"formula": "Rb6CaSe4", "space_group": "P6_3mc", "share_of_atoms": 0.733, "formation_energy_eV_per_atom": -1.463, "structure_is_from": "Alexandria"}, {"formula": "CaSe", "space_group": "Fm-3m", "share_of_atoms": 0.267, "formation_energy_eV_per_atom": -2.337, "structure_is_from": "the Materials Project"}], "energy_above_that_mixture_meV_per_atom": 77}, "notes_on_the_results": {"notes": ["Through its 4 Se, Ca shares edges with 2 Ca. That count leaves out Rb.", "No moments survive from a start with parallel spins.", "The band gap is indirect, from the zone-boundary point k = (0, 1, 0) to Γ. The least direct gap lies at Γ. Here k is in the reciprocal axes of the conventional cell."], "on_the_method": {"known_error": "On compounds with a large volume per atom in our tests, it missed measured formation enthalpies by 0.06 eV per atom and volumes by 1.7% on average. Its competing phases and elements may have used any of our builds. Put on one zero, their energies agreed within 0.13 meV per atom in nine of ten, but about one magnetic run in fifty ended in another state."}}, "run_times": {"relaxation_and_ground_state": ["The learned potential PET-MAD, first guess at the structure, which DFT may not use (10 atoms): 10 s on 4 vCPUs (AMD EPYC).", "r²SCAN+rVV10 single point (10 atoms, 32 k-points, spin-polarised): 21 s on 4 vCPUs (Intel Xeon).", "r²SCAN+rVV10 relaxation (10 atoms, 32 k-points, 6 steps): 19 s on 4 vCPUs (AMD EPYC).", "r²SCAN+rVV10 relaxation (10 atoms, 135 k-points, 2 steps): 4 s on 16 vCPUs (AMD EPYC).", "r²SCAN+rVV10 single point with band energies (10 atoms, 32 k-points, bands at 61 k-points): 12 s on 16 vCPUs (Intel Xeon).", "r²SCAN+rVV10 single point with band energies (10 atoms, 32 k-points, bands at 16 k-points): 19 s on 4 vCPUs (Intel Xeon).", "Together these used 8.9 vCPU-minutes."]}}